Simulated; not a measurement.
{"formula": "TiF4", "space_group": "Pnma", "property": "band gap", "method": {"name": "HSE06, without phonons or spin–orbit coupling, but for the values that name the coupling", "program": "dft", "known_error": "We have no test on such crystals, and in our tests on other compounds of early transition metals HSE06 was usually wider than the measured gap, mostly an edge of absorption, by 0.4 to 1.0 eV."}, "notes": ["Coordinates of k are in the reciprocal axes of the conventional cell.", "The remaining notes are on the crystal's structure and ground state.", "A real form can lie above another if it is made at high pressure or temperature. DFT can also misrank two forms, as r²SCAN puts rutile above anatase, and hcp Co above bcc."], "caution": "The crystal's structure or ground state is in some doubt; see the notes after the results.", "values": {"band_gap_eV": 6.46, "gap_type": "direct", "valence_top_at": "Γ", "conduction_bottom_at": "Γ", "least_direct_gap_eV": 6.46, "band_gap_with_spin_orbit_eV": 6.46}, "structure": {"cell": {"a": 22.131, "b": 3.859, "c": 9.401}, "sites": [["Ti", "4c", 0.0732, 0.25, 0.1434], ["Ti", "4c", 0.0983, 0.25, 0.5522], ["Ti", "4c", 0.2366, 0.25, 0.297], ["F", "4c", 0.0242, 0.25, 0.6169], ["F", "4c", 0.0694, 0.25, 0.3549], ["F", "4c", 0.0895, 0.25, 0.9633], ["F", "4c", 0.1386, 0.25, 0.7114], ["F", "4c", 0.1606, 0.25, 0.1847], ["F", "4c", 0.1769, 0.25, 0.4511], ["F", "4c", 0.2715, 0.25, 0.7992], ["F", "4c", 0.2753, 0.25, 0.1348], ["F", "4c", 0.296, 0.25, 0.4189], ["F", "4c", 0.3997, 0.25, 0.0345], ["F", "4c", 0.4218, 0.25, 0.6605], ["F", "4c", 0.4943, 0.25, 0.365]], "relaxed_in": "r²SCAN+rVV10", "starting_structure": "a calculated one from the Materials Project"}, "ground_state": {"method": "r²SCAN+rVV10", "program": "dft", "energy_above_hull_meV_per_atom": 9, "band_gap_eV": 4.82, "magnetic_order": "none"}, "notes_on_the_results": {"notes": ["The valence bands are as high at the zone-boundary point k = (0.5, 0, 0), to within 0.01 eV.", "Spin–orbit coupling doesn't change the gap in r²SCAN on this structure, and so is taken not to change HSE06's.", "The remaining notes are on the crystal's structure and ground state.", "The crystal lies 9 meV per atom above another structure of this formula, one from our own calculations in space group P-42_1m."]}, "run_times": {"this_property": ["HSE06 single point with band energies (60 atoms, 10 k-points, bands at 6 k-points): 62 s on 32 vCPUs (AMD EPYC).", "r²SCAN single point (60 atoms, 12 k-points): 35 s on 4 vCPUs (AMD EPYC).", "r²SCAN single point (60 atoms, 48 k-points): 28 s on 16 vCPUs (AMD EPYC).", "r²SCAN single point with band energies, 3 runs (60 atoms, 12 k-points): from 11 s (bands at 6 k-points) to 40 s (bands at 49 k-points) on 16 vCPUs (AMD EPYC), summing to 65 s.", "r²SCAN+SOC single point with band energies (60 atoms, 12 k-points, with a search for the band edges over many further k-points): 62 s on 16 vCPUs (AMD EPYC).", "Together these used 77 vCPU-minutes.", "Of these, the runs added for a study of the band edges with spin–orbit coupling (methods run: r²SCAN, r²SCAN+SOC) used 44 vCPU-minutes.", "A calculation may also rest on runs that weren't added for it."]}}